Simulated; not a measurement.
{"formula": "Zr2Cu", "space_group": "C2/m", "property": "orbital make-up of the electronic states", "method": {"name": "r²SCAN, with Löwdin's projections of the states", "program": "our DFT code", "known_error": "In our tests on 61 crystals, our DFT code and VASP agreed within 0.05 eV on a centre and 1 point on a share nine times in ten, but another choice of orbitals often changes a share by 10 to 60% of itself, and typically moves a centre by 0.1 eV, or by 0.3 for an early metal's d and 0.7 for a metal's p."}, "notes": ["Our DFT code projects the states on free atoms' orbitals, made orthogonal by Löwdin's method, and our own script averages over energy, so counts and shares are approximate.", "A shell's centre is the mean energy of the middle 80% of its filled states, over all its element's atoms, and its marks are the means around their 10% and 90% points. Its count includes its share of the bonds, so a formally empty shell has one too.", "Energies are from the Fermi level, and states are counted down to −12 eV, or −17 for Zr 4d. A shell may have gaps between its marks, so its centre is a mean and needn't be a level. Weight in a distant band can pull a mark far out, and the centre too.", "Densities of states are of both spins, and are converged to about 5%, except beside narrow peaks and in dips. Those at the Fermi level are averaged over about 0.1 eV, so beside a steep edge they take in its tail.", "The rest of the states lies in shells that aren't named, such as most elements' outer s, or in no orbital, as between the atoms. Most metals' empty p shells aren't projected on, so their neighbours' counts and shares take in part of that weight.", "The remaining notes are on the crystal's structure and ground state.", "A real form can lie above another if it is made at high pressure or temperature. DFT can also misrank two forms, as r²SCAN puts rutile above anatase, and hcp Co above bcc."], "values": {"filled_shells": {"Zr 4d": {"electrons_per_atom": 3.1, "centre_eV": -1.57, "lower_mark_eV": -3.9, "upper_mark_eV": -0.3}, "Cu 3d": {"electrons_per_atom": 9.6, "centre_eV": -3.69, "lower_mark_eV": -4.2, "upper_mark_eV": -2.9}}, "states_at_the_fermi_level_per_eV_per_atom": 0.93, "mean_states_per_eV_per_atom_in_ranges_from_the_fermi_level": {"−1.5 to 0 eV": 1.04, "−0.3 to 0 eV": 0.95, "0 to 0.3 eV": 0.94, "0 to 1.5 eV": 1.01}, "shares_at_the_fermi_level_percent": {"Zr 4d": 75, "Cu 3d": 4, "the rest": 21}, "states_at_the_fermi_level_per_eV_per_atom_of_its_element": {"Zr 4d": 1.05, "Cu 3d": 0.12}}, "structure": {"cell": {"a": 10.624, "b": 3.263, "c": 8.146, "beta": 124.12}, "sites": [["Zr", "4i", 0.0744, 0, 0.3406], ["Zr", "4i", 0.3404, 0, 0.9394], ["Cu", "4i", 0.3662, 0, 0.3498]], "relaxed_in": "r²SCAN", "starting_structure": "a calculated one from the Materials Project"}, "ground_state": {"method": "r²SCAN", "program": "our DFT code", "energy_above_hull_meV_per_atom": 45, "magnetic_order": "none"}, "notes_on_the_results": {"notes": ["Within 1.5 eV of the Fermi level the density of states, per eV and atom and averaged over about 0.1 eV, is highest (1.48) at −1.20 eV. It stays above half of that from −1.58 to +1.38 eV, which reaches beyond those 1.5 eV. Within 1.5 eV of the Fermi level it is lowest (0.71) at +1.45 eV.", "The remaining notes are on the crystal's structure and ground state.", "The crystal lies 45 meV per atom above another structure of this formula, a measured one (COD 1524981) in space group I4/mmm."]}, "run_times": {"this_property": ["Our DFT code, r²SCAN single point with density of states (6 atoms, 12×12×12 k-mesh, 22×22×22 k-mesh for the density of states): 62 s on 16 vCPUs (AMD EPYC)."]}}